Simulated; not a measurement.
{"step": "Al(Me-amd)* → Al* + Me-amd*", "abbreviations": {"Me-amd": "N,N'-dimethylacetamidinate, C4H9N2"}, "face": "Ir(111)", "about": "Part of a network of reactions for the thermal atomic layer deposition of Ir on itself. The slab was cut from the crystal at rev-vdW-DF2's lattice (a = 3.859 Å), and is 11.1 Å thick, with its lowest 67% of atoms held. In rev-vdW-DF2's tests of this slab with Cl, CO and an adatom, a finer k-mesh than the energies' moved an energy of adsorption by up to 0.02 eV (1.0%), a wider cell (where the site was the same) by 0.05 eV (2.3%), and more held layers by 0.06 eV (2.9%), where the percentages are of those energies' mean size.", "method": "Plane-wave PAW DFT in our DFT code. rev-vdW-DF2 made the structures and vibrations, from starts that learned potentials proposed, and r²SCAN+rVV10, optB88-vdW and RPBE are single points on those structures. optB88-vdW is close kin to rev-vdW-DF2, so their agreement shows little, and RPBE has no dispersion, so it binds large fragments too weakly. A star marks what is adsorbed. Each fragment is alone in its cell on a clean face, where a film that grows is crowded and rough. Energies are electronic, with no zero-point energy unless they say so. The slab is Ir96, with its lowest 64 atoms held, in a cell of 1.03 nm² by 30 Å, with a dipole correction. Its k-mesh is 2×2 shifted for structures and 3×3 shifted for energies, which are extrapolated from a Gaussian smearing of 0.2 eV. Each energy had a search for lower electronic states. rev-vdW-DF2's also tested for a magnet, and the other methods have spin only where it found one. Wavenumbers are with the slab held still, so by the reduced mass the stretch of a bond to one of its atoms is too low, by up to about half where that atom is much the lighter. Reactants and products are each at their lowest found, and apart, from runs that aren't among those timed here. Atoms count as bonded within 1.22 times the sum of their covalent radii plus 0.1 Å, and hollows of different stacking aren't told apart.", "search": "The learned potential PET-MAD began 32 scans, and refined the lowest, which it also tried at 24 other places. Another learned potential climbed from 32 copies of the lowest tops. DFT tried 2 of the lowest paths, and a lower one may exist. Moves between sites and conformers are taken to be faster than the step. One calculator jumped between all these structures, which is the likely cause of any warning on its trajectory's energy.", "known_errors": ["Against 15 barriers of small molecules on Ru, Rh, Ir and NiAl, derived from measurements (three are those of functionals that match molecular beams, one of them RPBE), the mean absolute error was 0.41 eV (46% of the mean size) in rev-vdW-DF2, 0.50 (55%) in r²SCAN+rVV10, 0.35 (39%) in optB88-vdW and 0.16 (18%) in RPBE. On average rev-vdW-DF2 put the 7 from the gas 0.56 eV (77%) too low, the 5 splittings on the surface 0.29 eV (31%) too low and the 3 recombinations 0.28 eV (22%) too high. In rev-vdW-DF2, 29 differences between them of over 0.2 eV (0.87 on average) were 58% off, and 86% had the right sign. So rev-vdW-DF2 missed our pass mark (0.2 eV and 25%, with differences under 50% off and 85% right in sign). RPBE met it. Trends between faces are barely tested. No measured case had a halogen, a precursor or a large ligand, or was on Mo or a silicide.", "In all 26 whole reactions that were checked against tabulated enthalpies (of metal halides, carbonyls and RuO₄), all four methods put the way from the gaseous precursor to the film too far uphill, by a mean 1.6 to 1.9 eV a molecule (47% to 57% of the mean size). Their spread doesn't show this error, and how it's shared among the steps is unknown.", "A random 162 steps were searched again on PET-MAD alone, about three times as hard and from another seed. In rev-vdW-DF2 its top was over 0.1 eV lower (about 14% of a typical barrier) in 24, and that much higher in 11. Only 10 of the lower ones were converged saddles that lead to the products, and those were at most 0.5 eV lower.", "As a test of the program alone, VASP made r²SCAN+rVV10 single points on the same structures for 1099 steps of smaller fragments without spin. Its barriers differed from our DFT code's by a mean 0.004 eV (0.6% of their mean size), and by at most 0.03."], "outcome": "The top is a saddle that was converged on DFT's forces, with a negative curvature along its mode. DFT relaxations from its two sides gave the structures before and after it. Those could stop at 0.05 eV/Å, so either may be a shelf and no true minimum.", "top_above_the_reactants_eV": {"rev-vdW-DF2": 0.76, "r²SCAN+rVV10": 0.79, "optB88-vdW": 0.85, "RPBE": 1.7, "range": "0.94 eV, 92% of their mean size (0.09 eV without RPBE)"}, "reaction_energy_eV": {"rev-vdW-DF2": 0.4, "r²SCAN+rVV10": 0.34, "optB88-vdW": 0.51, "RPBE": 1.28, "range": "0.94 eV, 149% of their mean size (0.17 eV without RPBE)", "signs": "agree"}, "rates": {"about": "By transition-state theory, at kT/h over the highest in free energy of the top and the two sides, with no tunnelling, diffusion or count of equivalent paths. Where two fragments meet, a constant is per site, and is to be multiplied by both coverages. The adsorbate's atoms vibrate harmonically on a rigid slab, with imaginary modes and those under 50 cm⁻¹ raised to that, which understates the entropy of what is loosely bound.", "°C": [200, 300, 400], "forward": {"rev-vdW-DF2_zero_point_change_to_the_top_eV": 0.02, "rev-vdW-DF2_prefactor_over_the_top_at_300_°C_per_s": "1.4e+10", "log10_rate_constant_per_s": {"rev-vdW-DF2": [2.0, 3.3, 4.3], "r²SCAN+rVV10": [1.6, 3.0, 4.1], "optB88-vdW": [0.9, 2.5, 3.6], "RPBE": [-8.1, -5.0, -2.8], "range": [10.1, 8.3, 7.1], "range_without_RPBE": [1.1, 0.8, 0.7]}}, "backward": {"rev-vdW-DF2_zero_point_change_to_the_top_eV": -0.01, "rev-vdW-DF2_prefactor_over_the_top_at_300_°C_per_s": "2.3e+12", "log10_rate_constant_per_s": {"rev-vdW-DF2": [8.6, 9.3, 9.8], "r²SCAN+rVV10": [7.7, 8.5, 9.1], "optB88-vdW": [8.8, 9.4, 9.9], "RPBE": [7.9, 8.7, 9.3], "range": [1.1, 0.9, 0.8], "range_without_RPBE": [1.1, 0.9, 0.8]}}}, "in_rev-vdW-DF2": {"apart": {"Al(Me-amd)*": "Al to 3 Ir", "Al*": "Al to 3 Ir", "Me-amd*": "N to 1 Ir (×2)"}, "along_the_path": {"before": {"eV_against_the_top_on_the_structures_mesh": -0.24, "parting_Al1–N6_Å": 1.99, "bonded": "Al to 3 Ir; N to 1 Ir (×2)"}, "top": {"eV_against_the_top_on_the_structures_mesh": 0.0, "parting_Al1–N6_Å": 2.64, "bonded": "Al to 3 Ir; N to 1 Ir (×2)"}, "after": {"eV_against_the_top_on_the_structures_mesh": -0.11, "parting_Al1–N6_Å": 3.35, "bonded": "Al to 3 Ir; N to 1 Ir (×2)"}}, "at_the_top": {"bonds_to_the_slab_Å": {"Al1–Ir(s)": [2.42, 2.43, 2.84], "N6–Ir(s)": [2.09], "N12–Ir(s)": [2.07]}, "own_bonds_Å": {"C2–N6": 1.47, "N6–C7": 1.36, "C7–C8": 1.51, "C7–N12": 1.33, "N12–C13": 1.47}, "bader_charge_e": 0.95, "bader_charges_e": {"Al1": 1.25, "C2": 0.3, "N6": -1.09, "C7": 0.99, "C8": 0.02, "N12": -1.06, "C13": 0.32}, "work_function_eV": {"clean": 5.75, "with_it": 3.98}, "d_band_centre_of_the_bonded_atoms_when_clean_eV": -2.13, "largest_move_of_a_slab_atom_Å": 0.12, "wavenumbers_cm-1": "131i 59 81 114 116 146 195 219 230 254 272 280 303 315 401 470 521 538 627 813 961 1001 1015 1071 1077 1098 1125 1128 1326 1354 1369 1392 1404 1416 1419 1427 1439 1464 1495 2890 2903 2950 2954 2962 2987 2992 3021 3081", "structure_Å": "Al1 0.00 0.00 1.95; C2 -1.05 2.97 2.95; H3 -1.23 4.06 2.94; H4 -1.91 2.49 2.45; H5 -1.01 2.60 3.99; N6 0.17 2.63 2.20; C7 1.37 2.85 2.81; C8 1.36 3.29 4.25; H9 1.12 2.46 4.94; H10 2.33 3.71 4.55; H11 0.61 4.08 4.40; N12 2.52 2.68 2.17; C13 3.76 2.70 2.95; H14 4.53 2.16 2.38; H15 4.12 3.73 3.10; H16 3.64 2.19 3.91; Ir(s) 1.43 0.21 0.01; Ir(s) -0.02 -2.11 0.05; Ir(s) -1.46 0.25 0.03; Ir(s) -0.02 2.64 0.12; Ir(s) 2.72 2.64 0.11"}}, "run_times": ["a search for a fragment's poses with the learned potential PET-MAD (112 atoms): 1,150 s on 16 vCPUs (AMD EPYC).", "a search for a step's saddles with the learned potential PET-MAD (112 atoms): 4,003 s on 16 vCPUs (Intel Xeon).", "rev-vdW-DF2 search for a saddle and its ends in our DFT code, with the learned potential PET-MAD choosing the steps (112 atoms): 978 s on 16 vCPUs (AMD EPYC).", "rev-vdW-DF2 relaxation of a slab in our DFT code (96 atoms): 58 s on 16 vCPUs (AMD EPYC).", "rev-vdW-DF2 single point on a slab in our DFT code, with a search for lower electronic states, 3 runs (96 to 112 atoms): 37 to 600 s each on 16 vCPUs (AMD EPYC).", "r²SCAN+rVV10 single point on a slab in our DFT code, with a search for lower electronic states, 2 runs (96 to 112 atoms): 276 to 774 s each on 16 vCPUs (AMD EPYC, Intel Xeon).", "optB88-vdW single point on a slab in our DFT code, with a search for lower electronic states, 2 runs (96 to 112 atoms): 70 to 222 s each on 16 vCPUs (AMD EPYC, Intel Xeon).", "RPBE single point on a slab in our DFT code, with a search for lower electronic states, 2 runs (96 to 112 atoms): 52 to 114 s each on 16 vCPUs (AMD EPYC, Intel Xeon).", "searches for saddles and their ends with a learned potential, and not DFT (112 atoms): 26 s on one shared H100.", "rev-vdW-DF2 force constants of an adsorbate by finite differences in our DFT code, 3 runs (112 atoms): 909 to 1,081 s each on 16 vCPUs (AMD EPYC)."]}